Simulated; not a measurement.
{"film": "amorphous InGaZnO₄ (cooled at 3 K/ps)", "defect": "one added H", "series": "Added H atoms in amorphous InGaZnO₄ (cooled at 3 K/ps), from site to site", "method": "Plane-wave PAW DFT in our DFT code, at the one k-point (¼, ¼, ¼) and at the film's own fixed lattice. r²SCAN found the structures, with the middle of a smooth cutoff at 330 eV in the searches and then at 540 eV. HSE06, DD-PBE0 and HISS are single points at those structures, at 510 eV. DD-PBE0 has 1/ε∞ = 0.275 of exact exchange, by the film's calculated ε∞, and HISS is a double range-separated hybrid. An even number of electrons was relaxed without spin, and then tested for a lower magnetic state in r²SCAN, but in the hybrids only at saddles with a narrow gap. \"HSE06, relaxed\" is no single point, but has each structure converged again in HSE06. At each charge DFT relaxed starting structures about the site, and for a full shell that stayed there a learned potential proposed more. The lowest form at the site was taken, which needn't be the lowest in the cell. Where hops were searched, it then settled, step by step, into any lower minimum that it reaches with its electrons kept, either over less than 0.2 eV or, if that minimum is no hop away, by a way no higher than its lowest hop. Values are for the settled form unless they say otherwise. H was searched throughout one sphere, of radius 3.5 Å about an O, so its forms lie at different places. At +1 it's a hydroxyl. At −1 it was searched as H⁻ on metal, and separately as a hydroxyl beside two electrons that metals trap within 4.2 Å of the H, and a level takes the lower of those in each method unless it says otherwise. That second search mostly began by drawing two metals together as the O between them made way. It had no learned potential, hops or settling, so how fast its form arises is unknown, and charge 0 wasn't started from it. A formation energy has the Fermi level at the conduction edge, counts O from ½O₂ and H from ½H₂ at rest, and has Kumagai and Oba's correction for a charge's images. A level (q/q′) is the Fermi level at which those charges tie. Levels are counted from the same method's conduction edge in the perfect cell, with its atoms at rest, so a negative one is in the gap and a positive one in the band. That edge is at Γ, from a 2×2×2 mesh. Electrons that spread over more than a quarter of the atoms are the band's, and give no value. Atoms' shares and charges, lengths and harmonic wavenumbers are r²SCAN's. A free energy adds the ideal gas and three modes for each atom that comes or goes, and no other change in the film's vibrations or edges. To see whether the glass itself had relaxed, each full shell's form was undone, with any missing O put back in the best of up to 25 holes. A form one hop away wasn't, and may include such a gain. It's the end of one of the lowest few hops, and others may end lower. In, Ga and Zn count as bonded to O within 2.65, 2.35 and 2.5 Å, and to H within 2.45, 2.2 and 2.25. A bond to O is broken or made if it passes that by 0.15 Å on both sides. Coordinates are in Å from the O, the vacant site, the H or the middle of two H.", "film's_making": "The film is modelled by 8 cubic, periodic and stoichiometric cells of 168 atoms, with no surface and no hydrogen of their own. A learned potential cooled each from a melt, at 3 K/ps from 1,900 to 700 K, at no pressure. r²SCAN relaxed the cells to zero pressure, though a cube keeps a shear stress of about 1 GPa, and aged them: it put a vacancy (neutral, and +2) or a proton at each O, or a hydride beside each metal atom, relaxed, undid that and relaxed again, and kept any form that was over 0.04 eV lower with no O–O or metal–metal bond. A wider search can still find lower ones. A sputtered or ALD film isn't made so, and its structure may differ.", "known_errors": "At 34 sites r²SCAN's search was repeated with twice the effort and another seed. Of their 60 forms, 49 kept their energy within 0.05 eV. Seven came out lower, by up to 0.4 eV (about 30% of r²SCAN's gap), and four higher, by up to 0.75. Forms in five compositions were relaxed again in cells eight times as large, in r²SCAN at the lower cutoff and with no new search. Some bare vacancies then gave their electrons to the band, and fell by 0.4 to 1.5 eV (30% of r²SCAN's gap or more), so the small cell can hold forms that a film wouldn't. They were all three neutral ones whose filled level lay within 0.3 eV of the conduction edge, three of 13 from there to 0.7, and seven of nine at +1 within 0.6, but none of 13 deeper forms. With electrons kept at the defect, 39 levels moved by 0.05 eV (root mean square; 4% of that gap), and 81 formation energies by 0.06, but 20 others, in which more than five atoms move over 0.5 Å, by 0.18 (15%). At the same structures, 16 r²SCAN levels differed in VASP by 0.04 eV, and 40 formation energies by 0.07 (root mean squares; 3 and 5% of the gap). From each method's conduction edge, 29 levels lay on average 0.57 eV higher in r²SCAN than in the RPA with G₀W₀'s edge, and 0.40 higher in HSE06 (19 and 14% of G₀W₀'s gap). DD-PBE0's and HISS's differed from the RPA's by 2 and 5% of it (root mean squares), though their gaps are 17% wider. Those tests were made before the hydroxyl was searched at −1. With about twice the starts its energy stayed within 0.05 eV at 17 of 24 sites, fell at six, by up to 0.3 eV (about 25% of r²SCAN's gap), and rose at one, by 0.4. A site then also starts from the whole cell's other minima, which lowered about one in eight, by a median of 0.3 eV and up to 1.2. Others may be missed by as much. In cells eight times as large, 20 forms with two electrons trapped beside one H were relaxed again too. Five of the nine whose filled level lay over r²SCAN's conduction edge or within 0.3 eV of it gave them to the band, but none of 11 deeper ones. With their electrons kept, their levels moved by 0.05 eV (root mean square; 3% of r²SCAN's gap). With the hydroxyl, 13 r²SCAN levels differed in VASP by 0.02 eV (2% of the gap), and 11 lay on average 0.57 eV over the RPA's, HSE06's 0.36 over, DD-PBE0's 0.04 under and HISS's 0.06 over (19, 12, 1 and 2% of G₀W₀'s gap). The correction for images puts its whole charge at the H, which by a model of two point charges lowers its level by about 0.02 eV.", "lab_check": "We found no measured thermodynamic level or formation energy of this defect in an amorphous film, so those and their trends with composition are unchecked. r²SCAN and HSE06 make H a shallow donor in crystalline ZnO, In₂O₃ and β-Ga₂O₃, as H or muonium is observed to be, while DD-PBE0 and HISS put its (+1/−1) level 0.3 eV under β-Ga₂O₃'s conduction edge. In dense amorphous InGaZnO₄ each method makes the lowest H⁺ stabler than the lowest H⁻ up to the conduction edge, in all eight cells, and in HSE06 no neutral atom was stable at any of 58 sites, as measured carriers and muons imply. A hydroxyl beside two trapped electrons, which was searched after that check, is stabler than the cell's lowest H⁺ at the edge in one of them in DD-PBE0 and HISS, and in none in r²SCAN or HSE06. With no bar set, H⁻'s filled level there (at the 50 or so sites where it stood out from the valence band) was on average 27% shallower in HSE06 than a measured state that grows with H but may be OH's, and 3 to 6% deeper in HISS and DD-PBE0. Five of hydrogen's harmonic wavenumbers in crystalline ZnO and In₂O₃ were 5.3% from measured ones in r²SCAN (root mean square, with the stretches' anharmonicity taken out), which just misses our bar of 5%. HSE06's gap of amorphous InGaZnO₄ is 21% under measured ones, and DD-PBE0's and HISS's are 8 to 9% over.", "cell": {"atoms": "In24 Ga24 Zn24 O96", "side_Å": 12.85, "film's_density_g/cm³": 5.88}, "site": "cell 3, site 72, an O that was chosen at random, apart from its cell's others", "cell's_gap_eV": {"r²SCAN": 1.47, "HSE06": 2.58, "DD-PBE0": 3.52, "HISS": 3.5, "HSE06, relaxed": 2.67}, "calculated_static_permittivity_in_the_correction": 12.8, "charges": [{"charge": "+1", "starting_structures": "59, of which 7 went to another place or bonding", "hydrogen_is": "a hydroxyl", "hydrogen": [{"nearest_O_Å": 0.991, "next_O_Å": 1.74, "between_those_O_Å": 2.7, "nearest_O's_metals": "Zn at 2.02 Å (4 O), Ga at 2.16 Å (5 O), In at 2.32 Å (6 O)", "Bader_charge_e": 0.61}], "from_the_chosen_site_Å": 3.32, "film's_change": {"furthest_move": "Zn by 1.02 Å", "move_over_0.5_Å": "1 Zn", "bonds_broken": "1 Zn–O", "bonds_made": "1 Zn–O"}, "atoms_within_3.5_Å_xyz": "H 0.00 0.00 0.00; O 0.68 0.73 0.00; O -0.96 -1.39 -0.42; Zn 2.00 -0.15 -1.24; Zn -0.35 -2.19 1.21; In -0.78 2.38 -0.72; O -0.96 1.07 -2.44; Ga 1.34 2.05 1.58; In -2.91 -0.46 -0.34; O -2.56 1.55 -0.05; In -0.28 -2.45 -2.17; O 0.41 1.28 3.02; O 0.08 3.31 0.95; O 1.41 -1.37 -2.83", "H's_wavenumbers_cm⁻¹": [3201, 1082, 908], "formation_energy_eV": {"r²SCAN": -0.98, "HSE06": -0.79, "DD-PBE0": -0.41, "HISS": -0.46, "HSE06, relaxed": -0.76}, "of_which_the_images'_correction_in_r²SCAN_eV": 0.11}, {"charge": "0", "searched_without": "any start from the hydroxyl beside trapped electrons, which with one electron may be a form too, and the lowest", "starting_structures": "2, of which 1 trapped their charge elsewhere in the film and 1 gave electrons to the conduction band", "no_form": "r²SCAN found none here, and the hybrids weren't tried."}, {"charge": "−1", "searched_as": "H⁻ on metal", "starting_structures": "45, of which 8 went to another place or bonding and 5 gave electrons to the conduction band", "hydrogen_is": "H on metal", "hydrogen": [{"nearest_O_Å": 2.493, "its_metals": "Zn at 1.73 Å (3 O), In at 1.80 Å (4 O)", "Bader_charge_e": -0.42}], "from_the_chosen_site_Å": 1.84, "film's_change": {"furthest_move": "O by 1.05 Å", "move_over_0.5_Å": "7 O, 2 In, 2 Zn and 1 Ga", "bonds_broken": "5 In–O, 1 Ga–O and 3 Zn–O", "bonds_made": "4 In–O, 2 Ga–O and 2 Zn–O"}, "atoms_within_3.5_Å_xyz": "H 0.00 0.00 0.00; Zn -1.32 0.58 -0.96; In 0.34 0.79 1.57; O 0.01 -2.37 0.78; O -0.91 -0.82 -2.23; O 2.18 1.52 0.74; O -0.54 2.30 -1.48; In -0.11 -2.47 -1.33; O -1.55 0.13 2.43; O -2.68 1.17 0.23; O 2.29 0.71 -1.98; O 1.65 -0.36 2.82; Ga 3.25 0.60 -0.40; O -0.02 2.95 1.63; Zn 1.02 2.07 -2.59", "H's_wavenumbers_cm⁻¹": [1656, 1023, 615], "highest_filled_Kohn–Sham_level_with_over_8%_on_H,_where_near_or_over_the_valence_edge_eV": {"HSE06": -2.41, "DD-PBE0": -3.33, "HISS": -3.28, "HSE06, relaxed": -2.45}, "formation_energy_eV": {"r²SCAN": 0.92, "HSE06": 0.7, "DD-PBE0": 0.26, "HISS": 0.13, "HSE06, relaxed": 0.67}, "of_which_the_images'_correction_in_r²SCAN_eV": 0.08}, {"charge": "−1", "searched_as": "a hydroxyl beside two trapped electrons", "starting_structures": "97, of which 43 gave electrons to the conduction band, 19 went to another place or bonding and 3 trapped their charge elsewhere in the film", "hydrogen_is": "a hydroxyl", "hydrogen": [{"nearest_O_Å": 0.999, "next_O_Å": 1.6, "between_those_O_Å": 2.53, "nearest_O's_metals": "Zn at 1.93 Å (4 O), Zn at 2.04 Å (4 O), In at 2.23 Å (6 O)", "Bader_charge_e": 0.63}], "trapped_electrons": {"of_the_highest_filled_level": "In with 4 O has 26% (and gains 0.78 e), Zn with 3 O has 18% (and gains 0.34 e)", "closest_of_those_metals": "In–Zn at 2.49 Å, against 3.39 in the perfect film"}, "from_the_chosen_site_Å": 2.69, "film's_change": {"furthest_move": "In by 1.44 Å", "move_over_0.5_Å": "2 In, 9 O, 2 Ga and 1 Zn", "bonds_broken": "4 In–O, 2 Ga–O and 3 Zn–O", "bonds_made": "4 In–O, 2 Ga–O and 3 Zn–O"}, "atoms_within_3.5_Å_xyz": "H 0.00 0.00 0.00; O -0.43 0.35 -0.83; O -0.05 -0.72 1.42; Ga -1.57 0.27 1.67; Zn -2.18 -0.65 -1.11; Zn 0.45 0.12 -2.53; O -1.39 2.04 1.09; In -1.44 2.31 -1.15; O -2.86 -0.65 0.69; Zn 1.22 -0.20 2.82; In 0.39 -2.87 1.17; O 1.80 1.46 -2.24; In 3.08 0.45 1.29; O -1.11 -3.22 -0.28; O 2.04 -2.76 -0.30", "H's_wavenumbers_cm⁻¹": [2993, 1165, 935], "trapped_electrons'_Kohn–Sham_level_eV": {"r²SCAN": -0.25, "HSE06": -0.87, "DD-PBE0": -1.71, "HISS": -1.39, "HSE06, relaxed": -0.96}, "formation_energy_eV": {"r²SCAN": 0.58, "HSE06": 0.27, "DD-PBE0": -0.16, "HISS": -0.2, "HSE06, relaxed": 0.24}, "of_which_the_images'_correction_in_r²SCAN_eV": 0.07, "relaxed_at_+1,_in_r²SCAN_at_the_lower_cutoff": {"over_the_form_given_at_+1_eV": 1.21, "film's_furthest_atom_from_its_first_place_Å": 1.18}}], "level_(+1/−1)_from_the_conduction_edge_eV": {"r²SCAN": 0.78, "HSE06": 0.53, "DD-PBE0": 0.12, "HISS": 0.13, "HSE06, relaxed": 0.5}, "that_level_with_each_form_at_−1_eV": {"searched as H⁻ on metal": {"r²SCAN": 0.95, "HSE06": 0.75, "DD-PBE0": 0.34, "HISS": 0.3, "HSE06, relaxed": 0.72}, "searched as a hydroxyl beside two trapped electrons": {"r²SCAN": 0.78, "HSE06": 0.53, "DD-PBE0": 0.12, "HISS": 0.13, "HSE06, relaxed": 0.5}}, "stable_charge_at_the_conduction_edge,_before_any_hop": {"r²SCAN": "+1", "HSE06": "+1", "DD-PBE0": "+1", "HISS": "+1", "HSE06, relaxed": "+1"}, "those_methods_agree_on_it": true, "notes": ["At charge +1, the film doesn't go back once the defect is undone, but in r²SCAN stays 0.14 eV over where it began.", "In the second form at −1, in r²SCAN, the highest filled level lies over the conduction edge or within 0.3 eV of it, so in a larger cell the band may take its electrons."], "note_on_the_runs": "A run of rough relaxations has up to four, with the time of all and the steps of the longest.", "run_times": ["rough r²SCAN relaxations of a search, in our DFT code, 33 runs (168 to 169 atoms): 49 to 547 s each on 8 vCPUs (AMD EPYC, Intel Xeon).", "relaxations with a learned potential, and not DFT, 2 runs (169 atoms): 7 to 9 s each on one shared H100.", "r²SCAN relaxation and single point, in our DFT code, 7 runs (168 to 169 atoms): 168 to 374 s each on 8 vCPUs (AMD EPYC, Intel Xeon).", "single points in HSE06, DD-PBE0, HISS, with the search for lower states, in our DFT code, 3 runs (168 to 169 atoms): 37 to 38 s each on one H200.", "HSE06 relaxation and single point, in our DFT code, 3 runs (168 to 169 atoms): 20 to 26 s each on one H200.", "r²SCAN force constants by finite differences, in our DFT code, 3 runs (169 atoms): 193 to 1,299 s each on 8 vCPUs (AMD EPYC, Intel Xeon).", "the molecule H₂ in each method, in our DFT code (2 atoms): 149 s on 8 vCPUs (AMD EPYC).", "rough r²SCAN relaxations of a search, in our DFT code, 27 runs (168 to 169 atoms): 155 to 2,096 s each on 4 vCPUs (AMD EPYC, Intel Xeon).", "single points in HSE06, DD-PBE0, HISS, with the search for lower states, in our DFT code (169 atoms): 43 s on one H100.", "HSE06 relaxation and single point, in our DFT code (169 atoms): 38 s on one H100.", "single points in r²SCAN, HSE06, DD-PBE0, HISS, with the search for lower states, in our DFT code (168 atoms): 117 s on one H200.", "single points in HSE06, with the search for lower states, in our DFT code (168 atoms): 40 s on one H200."]}